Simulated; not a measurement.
{"material": "amorphous Si₉₄B₆ oxide", "family": "silicate glasses and oxynitrides", "design": {"base": "Si", "second": "B", "second_percent": 6, "third": null, "third_percent": 0, "fourth": null, "fourth_percent": 0, "nitrogen": 0}, "nominal_atomic_percent": {"B": 2.02, "O": 66.33, "Si": 31.65}, "method": "One cell of this glass, which learned potentials quenched from the melt and DFT then relaxed. One cell's values scatter about the glass's. Springs kept the hot anions from pairing. So fast a quench leaves more disorder than a real glass has, and the composition may really crystallise or unmix. VASP then calculated the cells in r²SCAN+rVV10 at one k-point, without spin. A cell counts as relaxed if no force is over 0.15 eV/Å. A learned potential proposes how the ions follow a strain or a field, and directions in which it slides are pinned. That can leave one cell's modulus a fifth too high. The moduli are Voigt's averages, an upper bound. Neighbours are counted within 1.32 times the cation's usual distance to its three nearest anions, and their means are over the cations. The mean bond length averages each kind of bond's median. The formation energy is from the elements' crystals and molecules, whose runs had their own cutoff and k-meshes, with no correction. The electrons' responses are plain r²SCAN's. The spectrum is of independent electrons on a finer mesh, with the empty bands raised by HSE06's shift. Tauc's line is fitted where α is 30,000 to 200,000 per cm, and no gap is given where it ends well below the cells' lowest transitions. The index is at 633 nm, from ε∞ in a finite field, with that spectrum's dispersion.", "check_against_measurements": {"summary": "Against measurements on dense films and bulk glasses of oxides and oxynitrides, this method's mean error, and its root-mean-square error in a change, were: density 1% low and 5% (45 cases); Young's modulus 18% low and 21% (29 cases); index 1% high and 3% (34 cases); dielectric constant κ 3% low and 37% (76 cases); Tauc gap 13% low and 23% (31 cases, and 1 with no value). Over amorphous materials of all sorts, they were 1% high and 2% for 50 bond lengths, and 1% high and 13% for 53 coordination numbers. No formation energy or thermal conductivity was compared.", "properties": {"density": {"bar": "met", "least_change_taken_as_resolved": "12%"}, "Young's modulus": {"bar": "missed, with an error in a change of 21% (23% among films), against a bar of 11% and 64% for predicting no change", "least_change_taken_as_resolved": "26%"}, "refractive index": {"bar": "missed, with an error in a change of 4.1% among films, against a bar of 3.5% and 19% for predicting no change", "least_change_taken_as_resolved": "7%"}, "dielectric constant κ": {"bar": "missed, with an error in a change of 37% (45% among films), against a bar of 15% and 90% for predicting no change", "least_change_taken_as_resolved": "57%"}, "Tauc gap": {"bar": "missed, with an error in a change of 23%, against a bar of 9% and 39% for predicting no change", "least_change_taken_as_resolved": "26%"}, "mean bond length": {"bar": "missed, with an error in a change of 2.7% among films, against a bar of 2% and 22% for predicting no change", "least_change_taken_as_resolved": "4%"}, "mean coordination number": {"bar": "missed, with an error in a change of 13% (15% among films), against a bar of 10% and 69% for predicting no change", "least_change_taken_as_resolved": "17%"}}}, "atoms_in_the_cell": {"B": 2, "O": 67, "Si": 32}, "density_g_per_cm3": 2.143, "youngs_modulus_gpa": 54.402, "mean_coordination": 3.941, "mean_bond_length_angstrom": 1.611, "formation_energy_ev_per_atom": -2.932, "static_dielectric_constant": 3.557, "refractive_index": 1.447, "tauc_gap_ev": 8.245, "bulk_modulus_gpa": 29.521, "shear_modulus_gpa": 22.803, "electronic_dielectric_constant": 2.074, "hse06_gap_between_levels_at_gamma_ev": 7.124, "failures": [], "structure_from_the_learned_potential": {"cubic_cell_side_angstrom": 11.579, "positions_angstrom": {"B": [[1.044, 2.968, 4.245], [3.524, 10.915, 0.078]], "O": [[5.602, 7.423, 10.011], [1.587, 4.971, 10.362], [5.337, 6.929, 7.349], [1.905, 5.904, 3.834], [5.578, 5.02, 9.198], [9.873, 5.22, 0.103], [10.767, 7.705, 11.532], [8.443, 5.145, 2.168], [3.58, 0.969, 4.201], [2.201, 10.578, 3.033], [6.838, 0.99, 6.968], [2.384, 0.079, 0.258], [6.165, 5.493, 5.324], [6.608, 0.439, 0.387], [5.662, 3.371, 6.641], [1.207, 8.863, 1.329], [2.199, 3.103, 3.534], [1.811, 7.54, 10.821], [0.254, 8.836, 5.543], [7.763, 2.976, 3.382], [10.199, 2.509, 9.315], [6.097, 2.481, 8.961], [6.732, 11.456, 9.336], [8.234, 3.185, 7.561], [10.521, 2.186, 6.746], [3.589, 5.08, 5.835], [8.821, 1.055, 10.928], [6.659, 9.524, 11.078], [1.216, 6.378, 6.26], [7.538, 7.758, 6.323], [4.721, 3.374, 4.274], [11.28, 5.459, 2.208], [9.671, 6.43, 9.431], [0.747, 1.783, 4.84], [5.442, 3.167, 11.28], [3.437, 4.439, 0.538], [4.196, 10.072, 4.65], [10.984, 6.592, 4.459], [10.99, 11.34, 5.821], [8.696, 0.903, 2.01], [3.175, 7.68, 5.367], [4.215, 2.371, 1.982], [9.776, 1.538, 4.307], [1.448, 0.388, 9.455], [3.471, 8.284, 2.871], [1.842, 2.527, 11.237], [0.593, 6.584, 8.734], [3.323, 6.476, 8.971], [4.498, 11.21, 10.746], [6.068, 9.824, 7.386], [10.474, 11.453, 9.207], [1.961, 10.905, 5.648], [0.668, 10.05, 7.791], [3.574, 3.454, 9.569], [0.459, 9.719, 10.437], [8.099, 7.295, 11.257], [11.398, 1.064, 11.329], [5.84, 4.451, 1.943], [7.666, 2.935, 0.831], [10.392, 7.11, 6.994], [10.513, 4.592, 7.785], [7.749, 8.32, 8.904], [10.101, 3.154, 2.116], [5.587, 7.889, 4.672], [8.359, 10.342, 7.362], [3.667, 9.826, 0.874], [0.176, 4.018, 4.366]], "Si": [[4.133, 8.491, 4.349], [0.573, 10.283, 6.19], [9.842, 3.125, 7.858], [9.6, 6.684, 11.015], [0.629, 8.455, 11.439], [6.963, 11.171, 7.761], [9.948, 4.725, 1.646], [4.734, 3.619, 1.075], [2.612, 3.849, 10.825], [11.49, 7.288, 5.829], [7.364, 3.93, 2.109], [1.408, 1.019, 10.964], [5.031, 4.337, 5.52], [7.03, 8.131, 10.342], [7.494, 8.934, 7.437], [3.669, 2.416, 3.513], [10.226, 1.146, 10.191], [0.366, 10.754, 9.196], [1.868, 6.409, 9.682], [5.186, 3.541, 9.73], [2.596, 9.368, 2.013], [6.123, 11.026, 10.773], [6.146, 7.008, 5.918], [10.699, 6.128, 8.25], [10.883, 1.322, 5.451], [6.749, 2.532, 7.487], [2.952, 11.077, 4.389], [2.526, 6.209, 5.327], [9.124, 2.131, 2.986], [4.946, 6.481, 8.866], [0.328, 5.502, 3.691], [7.924, 1.333, 0.642]]}}, "structure_relaxed_by_dft": {"cubic_cell_side_angstrom": 11.557, "positions_angstrom": {"B": [[1.044, 2.955, 4.22], [3.511, 10.891, 0.073]], "O": [[5.581, 7.412, 9.99], [1.573, 4.964, 10.322], [5.339, 6.918, 7.323], [1.916, 5.892, 3.824], [5.57, 5.011, 9.162], [9.841, 5.19, 0.097], [10.741, 7.673, 11.514], [8.436, 5.156, 2.183], [3.58, 0.965, 4.19], [2.201, 10.549, 3.038], [6.848, 0.988, 6.943], [2.377, 0.086, 0.269], [6.172, 5.468, 5.302], [6.568, 0.452, 0.38], [5.654, 3.358, 6.633], [1.195, 8.834, 1.341], [2.199, 3.094, 3.506], [1.81, 7.527, 10.804], [0.275, 8.818, 5.526], [7.729, 2.99, 3.391], [10.19, 2.51, 9.302], [6.093, 2.47, 8.947], [6.723, 11.432, 9.308], [8.23, 3.186, 7.55], [10.521, 2.178, 6.74], [3.591, 5.064, 5.832], [8.787, 1.074, 10.914], [6.643, 9.513, 11.061], [1.211, 6.356, 6.247], [7.555, 7.731, 6.308], [4.718, 3.363, 4.261], [11.275, 5.441, 2.188], [9.641, 6.411, 9.409], [0.738, 1.765, 4.805], [5.438, 3.189, 11.259], [3.423, 4.455, 0.53], [4.204, 10.046, 4.645], [10.968, 6.581, 4.438], [10.974, 11.31, 5.813], [8.646, 0.908, 2.017], [3.185, 7.661, 5.369], [4.219, 2.372, 1.964], [9.734, 1.531, 4.317], [1.426, 0.392, 9.449], [3.47, 8.255, 2.869], [1.833, 2.529, 11.227], [0.586, 6.601, 8.711], [3.314, 6.468, 8.938], [4.477, 11.184, 10.707], [6.068, 9.799, 7.354], [10.434, 11.427, 9.208], [1.976, 10.885, 5.66], [0.659, 10.022, 7.789], [3.566, 3.441, 9.55], [0.448, 9.699, 10.435], [8.072, 7.272, 11.244], [11.362, 1.065, 11.327], [5.819, 4.48, 1.946], [7.637, 2.951, 0.842], [10.364, 7.108, 6.972], [10.511, 4.59, 7.761], [7.734, 8.302, 8.891], [10.07, 3.145, 2.126], [5.597, 7.857, 4.648], [8.366, 10.317, 7.348], [3.652, 9.798, 0.87], [0.183, 4.011, 4.358]], "Si": [[4.142, 8.465, 4.341], [0.584, 10.259, 6.188], [9.839, 3.125, 7.844], [9.571, 6.659, 10.995], [0.621, 8.431, 11.428], [6.964, 11.146, 7.736], [9.931, 4.714, 1.646], [4.722, 3.638, 1.073], [2.599, 3.849, 10.801], [11.469, 7.275, 5.81], [7.34, 3.953, 2.119], [1.395, 1.022, 10.961], [5.029, 4.322, 5.508], [7.01, 8.116, 10.329], [7.497, 8.909, 7.42], [3.668, 2.409, 3.493], [10.194, 1.151, 10.185], [0.349, 10.729, 9.191], [1.862, 6.406, 9.655], [5.179, 3.537, 9.706], [2.588, 9.336, 2.016], [6.102, 11.012, 10.742], [6.16, 6.984, 5.898], [10.676, 6.127, 8.229], [10.861, 1.312, 5.44], [6.749, 2.526, 7.474], [2.957, 11.052, 4.39], [2.529, 6.194, 5.322], [9.084, 2.129, 2.998], [4.936, 6.473, 8.837], [0.338, 5.491, 3.674], [7.882, 1.346, 0.646]]}}, "run_times": ["melt and quench on the learned potential PET-MAD-S 1.6, 6 runs (101 atoms): 6,610 to 9,599 s each on 4 vCPUs (AMD EPYC).", "r²SCAN+rVV10 relaxation in VASP, 6 runs (101 atoms): 222 to 418 s each on 16 vCPUs (AMD EPYC, Intel Xeon).", "r²SCAN response to a field in VASP, 4 runs (101 atoms): 760 to 2,223 s each on 16 vCPUs (AMD EPYC, Intel Xeon).", "r²SCAN response to a field in VASP (again, by damped steps, as the Born charges had missed their sum rule), 2 runs (101 atoms): 896 to 1,574 s each on 16 vCPUs (AMD EPYC, Intel Xeon).", "r²SCAN+rVV10 force constants in VASP, 4 runs (101 atoms): 462 to 653 s each on 16 vCPUs (Intel Xeon).", "r²SCAN+rVV10 elastic constants in VASP, 5 runs (101 atoms): 602 to 903 s each on 16 vCPUs (AMD EPYC, Intel Xeon).", "HSE06 levels in VASP, 4 runs (101 atoms): 121 to 210 s each on 16 vCPUs (AMD EPYC, Intel Xeon).", "r²SCAN optical spectrum in VASP, 4 runs (101 atoms): 443 to 631 s each on 16 vCPUs (AMD EPYC, Intel Xeon).", "r²SCAN+rVV10 elastic constants in VASP, with no result: 966 s on 16 vCPUs (AMD EPYC)."]}